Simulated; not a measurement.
{"formula": "KAsF6", "space_group": "R-3", "property": "surface energy and band edges", "of": {"face": "(1 1 -2 0)", "termination": "F, with F at 0.30 Å and F at 1.05 Å beneath it as cut"}, "method": {"name": "r²SCAN on a slab, with HSE06 for the band edges that are marked so", "program": "dft", "known_error": "In our tests on ten faces, ionisation energies were on average 0.4 eV off in HSE06 and 0.8 in r²SCAN, and up to 1.1 and 1.7 too low (MgO), and seven faces' affinities 0.3 and 0.4 eV off on average, and up to 0.9 and 1.2; the surface energy is untested."}, "notes": ["The band edges are the crystal's own, and leave out the face's states in the gap.", "The cut breaks 13.2 K–F (2.86 Å) bonds per nm², for the two new faces together.", "The slab is bare and stoichiometric. A learned potential (PET-OMat) chose its cut and starting positions, from which r²SCAN relaxed it, with its middle held. A reconstruction may have been missed.", "The remaining notes are on the crystal's structure and ground state.", "The gap of a halide in r²SCAN is typically 25 to 35% too narrow, by our tests."], "caution": "Some of these results are doubtful; see the notes after them.", "structure": {"cell": {"a": 7.303, "c": 7.17}, "sites": [["K", "3a", 0, 0, 0], ["As", "3b", 0, 0, 0.5], ["F", "18f", 0.0682, 0.2181, 0.6421]], "relaxed_in": "r²SCAN", "starting_structure": "a measured one from the Crystallography Open Database", "slab": {"atoms": 40, "thickness_A": 18.3, "surface_cell": {"a": 4.85, "b": 6.37, "gamma": 101.9}}}, "values": {"surface_energy_J_per_m2": 0.12, "ionisation_energy_eV": 10.2, "electron_affinity_eV": 3.65, "ionisation_energy_hse06_eV": 11.42, "electron_affinity_hse06_eV": 3.27, "gap_at_face_eV": 6.42, "filled_surface_states_above_valence_top_eV": 0.13, "tensile_surface_stress_averaged_over_directions_N_per_m": 0.2, "outer_atoms_move_out_from_slab_middle_A": {"F": 0.03}}, "ground_state": {"method": "r²SCAN", "program": "dft", "energy_above_hull_meV_per_atom": 0, "magnetic_order": "none"}, "notes_on_the_results": {"notes": ["The face is weakly bound and r²SCAN lacks long-range dispersion forces, so its surface energy may be too low.", "The gap is wider than any in our tests, so the band edges may be off by more than in those."]}, "run_times": {"this_property": ["The learned potential PET-OMat, first guess at the structure, which DFT may not use (8 atoms): 11 s on 4 vCPUs (AMD EPYC).", "The learned potential PET-OMat, screening and relaxations of candidate slabs, 3 runs (at most 128 atoms): from 94 s (1 face) to 4.8 min (13 faces) on 16 vCPUs, summing to 9.2 min.", "r²SCAN relaxation in a fixed cell, 6 runs (cell with vacuum, 5 steps): from 11 s (24 atoms, 12 k-points) to 41 s (96 atoms, 6 k-points) on 16 vCPUs (AMD EPYC), summing to 2.8 min.", "r²SCAN single point, 8 runs (cell with vacuum): from 9 s (24 atoms, 20 k-points) to 39 s (80 atoms, 12 k-points) on 16 vCPUs (AMD EPYC), summing to 2.8 min.", "r²SCAN single point, 4 runs: from 8 s (8 atoms, 108 k-points) to 13 s (16 atoms, 72 k-points) on 4 vCPUs (AMD EPYC), summing to 40 s.", "r²SCAN single point with band energies, 3 runs (cell with vacuum): from 25 s (40 atoms, 20 k-points, bands at 29 k-points) to 79 s (80 atoms, 12 k-points, bands at 20 k-points) on 16 vCPUs (AMD EPYC), summing to 2.8 min.", "r²SCAN single point with band energies, 2 runs (8 atoms, bands at 1 k-point): 4 s (54 k-points) and 5 s (81 k-points) on 4 vCPUs (AMD EPYC).", "HSE06 single point with band energies (8 atoms, 54 k-points, bands at 1 k-point): 8 s on 16 vCPUs (AMD EPYC).", "HSE06 single point, 3 runs (cell with vacuum): from 21 s (24 atoms, 6 k-points) to 84 s (64 atoms, 4 k-points) on 16 vCPUs (AMD EPYC), summing to 2.4 min.", "Together these used 5.5 vCPU-hours.", "These runs were for 3 cuts of its faces together."]}}